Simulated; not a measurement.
{"material": "amorphous As₂₉Se₇₁", "family": "selector and phase-change alloys", "design": {"base": "Se", "second": "As", "second_percent": 29, "third": null, "third_percent": 0, "fourth": null, "fourth_percent": 0}, "nominal_atomic_percent": {"As": 29.0, "Se": 71.0}, "method": "A learned potential (a NEP) cooled 6 melts of about 100 atoms (starting temperature 1200 K) at 0.7 K/ps, under 0.3 GPa, and another, PET-MAD, annealed them. r²SCAN+rVV10 then relaxed each glass's atoms and volume at 0 K. The melts were cooled under a load, which was chosen to bring six trial glasses near their measured densities. So fast a quench leaves more disorder than a real glass has, and the composition may really crystallise or unmix. VASP then calculated the cells in r²SCAN+rVV10 at one k-point, without spin. A cell counts as relaxed if no force is over 0.15 eV/Å. A learned potential proposes how the ions follow a strain or a field, and directions in which it slides are pinned. That can leave one cell's modulus a fifth too high. The moduli are Voigt's averages, an upper bound. Neighbours are counted within 0.4 Å of the sum of their covalent radii but not across four-membered rings, and their means are over the atoms. The mean bond length averages each kind of bond's median. The formation energy is from the elements' crystals and molecules, whose runs had their own cutoff and k-meshes, with no correction. The electrons' responses are plain r²SCAN's. The spectrum is of independent electrons on a finer mesh, with the empty bands raised by HSE06's shift. Tauc's line is fitted where α is 100,000 to 400,000 per cm. The index is at 1550 nm, from that spectrum alone. The index leaves out the defects' absorption, below the Tauc gap or under 0.25 eV in r²SCAN. A nearly gapless cell's index can be a fifth from the others'.", "check_against_measurements": {"summary": "Against measurements on chalcogenide films and glasses, this method's mean error, and its root-mean-square error in a change, were: density 3% low and 4% (32 cases, and 1 with no value); Young's modulus 14% low and 20% (32 cases); index 7% high and 11% (18 cases); dielectric constant κ 4% high and 24% (8 cases, and 2 with no value); Tauc gap 22% low and 29% (27 cases). Over amorphous materials of all sorts, they were 1% high and 2% for 50 bond lengths, and 1% high and 13% for 53 coordination numbers. Between like materials the Tauc gap did no better than predicting no change. There were too few cases to judge dielectric constant κ. No formation energy or thermal conductivity was compared.", "properties": {"density": {"bar": "met", "least_change_taken_as_resolved": "10%"}, "Young's modulus": {"bar": "missed, with an error in a change of 20%, against a bar of 13% and 44% for predicting no change", "least_change_taken_as_resolved": "22%"}, "refractive index": {"bar": "missed, with an error in a change of 11%, against a bar of 3.5% and 22% for predicting no change", "least_change_taken_as_resolved": "13%"}, "mean bond length": {"bar": "missed, with an error in a change of 2.7% among films, against a bar of 2% and 22% for predicting no change", "least_change_taken_as_resolved": "4%"}, "mean coordination number": {"bar": "missed, with an error in a change of 13% (15% among films), against a bar of 10% and 69% for predicting no change", "least_change_taken_as_resolved": "17%"}}, "failed": {"Tauc gap, between like materials": "an error in a change of 29%, against a bar of 9% and 24% for predicting no change"}}, "remarks": ["Tauc's line is fitted to the cells' mean r²SCAN spectrum of independent electrons, raised by that much, where α is 100,000 to 400,000 cm⁻¹."], "density_g_per_cm3": {"mean": 4.345, "standard_error": 0.03, "cells": 6}, "youngs_modulus_gpa": {"mean": 14.133, "standard_error": 0.65, "cells": 5}, "refractive_index": {"mean": 2.758, "standard_error": 0.016, "cells": 4}, "static_dielectric_constant": {"mean": 10.306, "standard_error": 0.105, "cells": 2}, "tauc_gap_ev": {"mean": 1.552, "standard_error": 0.022, "cells": 4}, "mean_coordination": {"mean": 2.287, "standard_error": 0.007, "cells": 6}, "mean_bond_length_angstrom": {"mean": 2.41, "standard_error": 0.002, "cells": 6}, "formation_energy_ev_per_atom": {"mean": 0.002, "standard_error": 0.003, "cells": 6}, "reuss_lower_bound_on_youngs_modulus_gpa": 12.531, "neighbours": {"As": {"As": {"number": 0.057, "median_distance_angstrom": 2.53}, "Se": {"number": 2.96, "median_distance_angstrom": 2.425}}, "Se": {"As": {"number": 1.209, "median_distance_angstrom": 2.425}, "Se": {"number": 0.779, "median_distance_angstrom": 2.359}}}, "spectrum": {"note": "Near and below the gap it includes the defect states that so fast a quench leaves.", "photon_energy_ev": [0.6, 1.1, 1.6, 2.1, 2.6, 3.1, 3.6, 4.1, 4.6], "epsilon_2": [4.666, 1.389, 0.532, 1.929, 4.988, 7.366, 8.734, 9.147, 8.898]}, "notes_on_the_results": {"remarks": ["Cell 1 gave no response to a field. Its gap in r²SCAN is under 0.25 eV, which is too narrow for a finite field.", "Cell 2 gave no response to a field. Its gap in r²SCAN is under 0.25 eV, which is too narrow for a finite field.", "Cell 3 gave no elastic constants. They came out unstable, which this method's noise can cause.", "HSE06's highest filled and lowest empty levels at Γ, which may be a defect's, lie 0.20, 0.21, 0.70, 1.65 eV apart in the cells. It puts the six levels on each side of the gap 0.50 eV further apart, on average, than r²SCAN does.", "The cells' own indices are 2.772, 2.774, 2.775, 2.708, and those cells' mean density is 4.306 g/cm³."]}, "run_times": ["melt and quench on a learned NEP in LAMMPS, and an anneal on PET-MAD-S 1.6, 6 runs (97 to 103 atoms): 932 to 997 s each on 4 vCPUs (AMD EPYC).", "r²SCAN+rVV10 relaxation in VASP, 6 runs (97 to 103 atoms): 521 to 2,080 s each on 16 vCPUs (AMD EPYC, Intel Xeon).", "r²SCAN response to a field in VASP, with no result, 2 runs: 117 to 140 s each on 16 vCPUs (AMD EPYC).", "r²SCAN+rVV10 elastic constants in VASP, 5 runs (97 to 103 atoms): 762 to 1,437 s each on 16 vCPUs (AMD EPYC, Intel Xeon).", "HSE06 levels in VASP, 4 runs (97 to 103 atoms): 201 to 1,986 s each on 16 vCPUs (AMD EPYC, Intel Xeon).", "r²SCAN optical spectrum in VASP, 4 runs (97 to 103 atoms): 475 to 804 s each on 16 vCPUs (AMD EPYC, Intel Xeon).", "r²SCAN response to a field in VASP, 2 runs (97 to 103 atoms): 1,761 to 3,741 s each on 16 vCPUs (AMD EPYC, Intel Xeon).", "r²SCAN+rVV10 force constants in VASP, 2 runs (97 to 103 atoms): 433 to 703 s each on 16 vCPUs (AMD EPYC, Intel Xeon).", "r²SCAN+rVV10 elastic constants in VASP, with no result: 1,114 s on 16 vCPUs (AMD EPYC)."]}